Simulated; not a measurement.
{"step": "BH2OH* → BHOH* + H*", "face": "Mo(111)", "about": "Part of a network of reactions for the thermal atomic layer deposition of Mo on itself. The slab was cut from the crystal at rev-vdW-DF2's lattice (a = 3.149 Å), and is 9.7 Å thick, with its lowest 50% of atoms held. In rev-vdW-DF2 its surface energy is 8% above that of the lowest face that was tried, (110). In rev-vdW-DF2's tests of this slab with Cl, CO and an adatom, a finer k-mesh than the energies' moved an energy of adsorption by up to 0.03 eV (1.5%), a wider cell (where the site was the same) by 0.010 eV (0.6%), and more held layers by 0.06 eV (3.7%), where the percentages are of those energies' mean size.", "method": "Plane-wave PAW DFT in our DFT code. rev-vdW-DF2 made the structures and vibrations, from starts that learned potentials proposed, and r²SCAN+rVV10, optB88-vdW and RPBE are single points on those structures. optB88-vdW is close kin to rev-vdW-DF2, so their agreement shows little, and RPBE has no dispersion, so it binds large fragments too weakly. A star marks what is adsorbed. Each fragment is alone in its cell on a clean face, where a film that grows is crowded and rough. Energies are electronic, with no zero-point energy unless they say so. The slab is Mo84, with its lowest 42 atoms held, in a cell of 1.20 nm² by 25 Å, with a dipole correction. Its k-mesh is 2×2 shifted for structures and 3×3 shifted for energies, which are extrapolated from a Gaussian smearing of 0.2 eV. Each energy had a search for lower electronic states. rev-vdW-DF2's also tested for a magnet, and the other methods have spin only where it found one. Wavenumbers are with the slab held still, so by the reduced mass the stretch of a bond to one of its atoms is too low, by up to about half where that atom is much the lighter. Reactants and products are each at their lowest found, and apart, from runs that aren't among those timed here. Free molecules and solids were relaxed in rev-vdW-DF2 too, in cells and meshes of their own, and each method has one cutoff for them and the slab. Atoms count as bonded within 1.22 times the sum of their covalent radii plus 0.1 Å, and hollows of different stacking aren't told apart.", "search": "The learned potential PET-MAD began 18 scans and 40 guesses with the bonds half made, and refined the lowest, which it also tried at 24 other places. Another learned potential climbed from 32 copies of the lowest tops. DFT tried 3 of the lowest paths, and a lower one may exist. Moves between sites and conformers are taken to be faster than the step. One calculator jumped between all these structures, which is the likely cause of any warning on its trajectory's energy.", "known_errors": ["Against 15 barriers of small molecules on Ru, Rh, Ir and NiAl, derived from measurements (three are those of functionals that match molecular beams, one of them RPBE), the mean absolute error was 0.41 eV (46% of the mean size) in rev-vdW-DF2, 0.50 (55%) in r²SCAN+rVV10, 0.35 (39%) in optB88-vdW and 0.16 (18%) in RPBE. On average rev-vdW-DF2 put the 7 from the gas 0.56 eV (77%) too low, the 5 splittings on the surface 0.29 eV (31%) too low and the 3 recombinations 0.28 eV (22%) too high. In rev-vdW-DF2, 29 differences between them of over 0.2 eV (0.87 on average) were 58% off, and 86% had the right sign. So rev-vdW-DF2 missed our pass mark (0.2 eV and 25%, with differences under 50% off and 85% right in sign). RPBE met it. Trends between faces are barely tested. No measured case had a halogen, a precursor or a large ligand, or was on Mo or a silicide.", "A random 162 steps were searched again on PET-MAD alone, about three times as hard and from another seed. In rev-vdW-DF2 its top was over 0.1 eV lower (about 14% of a typical barrier) in 24, and that much higher in 11. Only 10 of the lower ones were converged saddles that lead to the products, and those were at most 0.5 eV lower.", "As a test of the program alone, VASP made r²SCAN+rVV10 single points on the same structures for 1099 steps of smaller fragments without spin. Its barriers differed from our DFT code's by a mean 0.004 eV (0.6% of their mean size), and by at most 0.03."], "outcome": "The top is a saddle that was converged on DFT's forces, with a negative curvature along its mode. DFT relaxations from its two sides gave the structures before and after it. Those could stop at 0.05 eV/Å, so either may be a shelf and no true minimum.", "top_above_the_reactants_eV": {"rev-vdW-DF2": 0.17, "r²SCAN+rVV10": 0.16, "optB88-vdW": 0.15, "RPBE": 0.1, "range": "0.07 eV, 48% of their mean size (0.02 eV without RPBE)"}, "top_above_the_free_molecule_eV": {"rev-vdW-DF2": -1.74, "r²SCAN+rVV10": -2.04, "optB88-vdW": -1.6, "RPBE": -1.05, "range": "0.99 eV, 62% of their mean size (0.44 eV without RPBE)", "signs": "agree"}, "reaction_energy_eV": {"rev-vdW-DF2": -0.21, "r²SCAN+rVV10": -0.29, "optB88-vdW": -0.19, "RPBE": -0.26, "range": "0.10 eV, 42% of their mean size (0.10 eV without RPBE)", "signs": "agree"}, "rates": {"about": "By transition-state theory, at kT/h over the highest in free energy of the top and the two sides, with no tunnelling, diffusion or count of equivalent paths. Where two fragments meet, a constant is per site, and is to be multiplied by both coverages. The adsorbate's atoms vibrate harmonically on a rigid slab, with imaginary modes and those under 50 cm⁻¹ raised to that, which understates the entropy of what is loosely bound.", "°C": [200, 300, 400], "forward": {"rev-vdW-DF2_zero_point_change_to_the_top_eV": -0.08, "rev-vdW-DF2_prefactor_over_the_top_at_300_°C_per_s": "1.1e+13", "log10_rate_constant_per_s": {"rev-vdW-DF2": [12.0, 12.2, 12.4], "r²SCAN+rVV10": [12.2, 12.4, 12.5], "optB88-vdW": [12.2, 12.4, 12.6], "RPBE": [12.7, 12.8, 12.9], "range": [0.7, 0.6, 0.5], "range_without_RPBE": [0.2, 0.2, 0.2]}}, "backward": {"rev-vdW-DF2_zero_point_change_to_the_top_eV": 0.0, "rev-vdW-DF2_prefactor_over_the_top_at_300_°C_per_s": "5.0e+12", "log10_rate_constant_per_s": {"rev-vdW-DF2": [8.7, 9.4, 9.9], "r²SCAN+rVV10": [8.0, 8.8, 9.4], "optB88-vdW": [9.1, 9.7, 10.2], "RPBE": [8.9, 9.6, 10.0], "range": [1.1, 0.9, 0.8], "range_without_RPBE": [1.1, 0.9, 0.8]}}, "from_the_gas": {"about": "Of an ideal gas that is trapped at every collision, and then either leaves or takes this step, on 15 sites a nm².", "collisions_per_site_and_s_at_10_Pa": [15000.0, 13000.0, 12000.0], "log10_chance_per_collision": {"rev-vdW-DF2": [0.0, 0.0, 0.0], "r²SCAN+rVV10": [0.0, 0.0, 0.0], "optB88-vdW": [0.0, 0.0, 0.0], "RPBE": [0.0, 0.0, 0.0], "range": [0.0, 0.0, 0.0], "range_without_RPBE": [0.0, 0.0, 0.0]}}}, "in_rev-vdW-DF2": {"apart": {"BH2OH*": "B to 3 Mo; H to 1 Mo (×2); O to 1 Mo", "BHOH*": "B to 4 Mo; H to 1 Mo; O to 1 Mo", "H*": "H to 2 Mo"}, "along_the_path": {"before": {"eV_against_the_top_on_the_structures_mesh": -0.06, "parting_B1–H3_Å": 1.37, "bonded": "B to 3 Mo; H to 1 Mo (×2); O to 1 Mo"}, "top": {"eV_against_the_top_on_the_structures_mesh": 0.0, "parting_B1–H3_Å": 1.72, "bonded": "B to 3 Mo; H to 1 Mo (×2); O to 1 Mo"}, "after": {"eV_against_the_top_on_the_structures_mesh": -0.3, "parting_B1–H3_Å": 3.03, "bonded": "B to 4 Mo; H to 1 Mo; H to 2 Mo; O to 1 Mo"}}, "at_the_top": {"bonds_to_the_slab_Å": {"B1–Mo(s)": [2.17, 2.39, 2.67], "H2–Mo(s)": [1.94], "H3–Mo(s)": [1.82], "O4–Mo(s)": [2.27]}, "own_bonds_Å": {"B1–H2": 1.29, "B1–O4": 1.43, "O4–H5": 0.97}, "bader_charge_e": -0.76, "bader_charges_e": {"B1": 0.93, "H2": -0.57, "H3": -0.33, "O4": -1.37, "H5": 0.58}, "work_function_eV": {"clean": 4.27, "with_it": 4.0}, "d_band_centre_of_the_bonded_atoms_when_clean_eV": -0.13, "largest_move_of_a_slab_atom_Å": 0.16, "wavenumbers_cm-1": "559i 111 206 302 326 427 488 552 622 962 1025 1392 1522 1860 3622", "structure_Å": "B1 0.00 0.00 1.13; H2 0.63 -0.95 1.74; H3 1.02 1.37 1.04; O4 -1.07 0.49 1.95; H5 -1.51 -0.17 2.51; Mo(s) 0.66 0.98 -0.70; Mo(s) 1.44 -1.61 0.11; Mo(s) -2.03 1.39 0.09"}}, "notes": ["No barrier was sought between the gas and its adsorbed state."], "run_times": ["a search for a fragment's poses with the learned potential PET-MAD (89 atoms): 268 s on 16 vCPUs (Intel Xeon).", "a search for a step's saddles with the learned potential PET-MAD (89 atoms): 1,005 s on 16 vCPUs (Intel Xeon).", "rev-vdW-DF2 search for a saddle and its ends in our DFT code, with the learned potential PET-MAD choosing the steps (89 atoms): 1,701 s on 16 vCPUs (Intel Xeon).", "rev-vdW-DF2 relaxation of a slab in our DFT code (84 atoms): 71 s on 16 vCPUs (Intel Xeon).", "rev-vdW-DF2 single point on a slab in our DFT code, with a search for lower electronic states, 3 runs (84 to 89 atoms): 55 to 1,186 s each on 16 vCPUs (AMD EPYC, Intel Xeon).", "r²SCAN+rVV10 single point on a slab in our DFT code, with a search for lower electronic states, 2 runs (84 to 89 atoms): 183 to 506 s each on 16 vCPUs (AMD EPYC, Intel Xeon).", "optB88-vdW single point on a slab in our DFT code, with a search for lower electronic states, 2 runs (84 to 89 atoms): 81 to 108 s each on 16 vCPUs (Intel Xeon).", "RPBE single point on a slab in our DFT code, with a search for lower electronic states, 2 runs (84 to 89 atoms): 149 to 168 s each on 16 vCPUs (Intel Xeon).", "searches for saddles and their ends with a learned potential, and not DFT (89 atoms): 25 s on one shared H100.", "rev-vdW-DF2 force constants of an adsorbate by finite differences in our DFT code (89 atoms): 681 s on 16 vCPUs (AMD EPYC)."]}